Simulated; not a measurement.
{"formula": "K2PuBr6", "space_group": "C2/m", "property": "effective masses", "method": {"name": "r²SCAN+rVV10 without spin–orbit coupling or phonons, as the bare bands' conductivity masses, averaged over each edge's carriers at 300 K", "program": "The DFT code and BoltzTraP2 26.3.1"}, "notes": ["A carrier's mass is the harmonic mean over directions.", "The distance to the next band is the least at one k-point, among the states within 0.1 eV of the edge.", "A density-of-states mass is that of one band with both spins which would hold as many carriers.", "The moments are held in their order, which a real crystal may have lost at 300 K. Another order, even of nearly the same energy, can halve or double a heavy mass.", "Values are capped at 50 mₑ. A heavier mass is only rough, and the interpolation's noise can make it far too light.", "In reality an actinide's 5f bands are much changed by spin–orbit coupling and by correlation, which are left out, so the figures for any edge that is made of them are only a rough guide.", "Coordinates of k are in the reciprocal axes of the conventional cell.", "The remaining notes are on the crystal's structure and ground state.", "A partly filled 5f shell has several states in r²SCAN, and a calculation can end in one that is up to 0.1 eV per atom above the lowest, with another gap and another ranking of the magnetic orders.", "r²SCAN puts the filled 5f levels of plutonium too high and the empty ones too low, so the real gap may be much wider than r²SCAN's, as it was by 1.5 to 2 eV in our tests of three dioxides.", "r²SCAN+rVV10 can choose the wrong magnetic order, or give one to a crystal that really has none."], "caution": "Some of these results are doubtful; see the notes after them.", "structure": {"cell": {"a": 12.897, "b": 7.46, "c": 7.713, "beta": 124.48}, "sites": [["K", "4i", 0.2371, 0, 0.7246], ["Pu", "2a", 0, 0, 0], ["Br", "4i", 0.2528, 0, 0.1649], ["Br", "8j", 0.0477, 0.2529, 0.2964]], "relaxed_in": "r²SCAN+rVV10", "starting_structure": "a calculated one, made by putting other elements into a structure from the Materials Project or the Crystallography Open Database and relaxing it with the learned potential PET-OMat"}, "values": {"electron_mass_mₑ": 16, "electron_masses_by_direction_mₑ": {"at 18° from the normal to the ab plane": 7.6, "along b": 18, "at 18° from a": "over 50"}, "electron_density_of_states_mass_mₑ": 7.4, "effective_density_of_conduction_states_at_300_K_per_cm3": 5.1e+20, "conduction_bottom_at": "zone-boundary point k = (0, 0, 0.5)", "distance_to_the_next_conduction_band_of_its_spin_eV": 0.18, "distance_to_the_conduction_bottom_of_the_other_spin_eV": 1.15, "hole_mass_mₑ": 3.8, "hole_masses_by_direction_mₑ": {"at 20° from the normal to the ab plane": 1.7, "along b": 6.2, "at 20° from a": 27}, "hole_density_of_states_mass_mₑ": 3.7, "effective_density_of_valence_states_at_300_K_per_cm3": 1.8e+20, "valence_top_at": "Γ", "distance_to_the_next_valence_band_of_its_spin_eV": 0.13, "distance_to_the_valence_top_of_the_other_spin_eV": 0.39}, "ground_state": {"method": "r²SCAN+rVV10", "program": "dft", "energy_above_hull_meV_per_atom": 13, "magnetic_order": "ferromagnetic", "kind_of_order_is_decided_in_this_method": false}, "notes_on_the_results": {"notes": ["Electrons, whose edge lies at the zone-boundary point k = (0, 0, 0.5): 7.62 mₑ at 18° from the normal to the ab plane, 17.9 along b and 220 at 18° from a, with a harmonic mean of 15.7. Their density-of-states mass, that of one band with both spins which would hold as many carriers as all their valleys do, is 7.43 mₑ. At the edge's own wavevector, the next band of its spin lies 0.46 eV higher. Among the states within 0.1 eV of the edge, that vertical distance falls to about 0.18 eV. The other spin's edge lies about 1.15 eV higher.", "HSE06 puts the valence top near k = (0.67, 0, 0), so the holes' masses may differ from these.", "The gap of these bands, 0.94 eV, is well under HSE06's, 2.20, so their edges may be other states than the real ones, or have other shapes.", "The remaining notes are on the crystal's structure and ground state.", "The crystal lies 13 meV per atom above another structure of this formula, one from Alexandria in space group P2_1/c.", "The ground state's moments on plutonium are the spins alone, without the orbital moments that spin–orbit coupling brings. The real moments on plutonium, and their order, may be quite different, or they may vanish.", "The magnetic order is undecided, since the lowest states are too close to rank with confidence. The spins lie 7.4 Å or more apart and hardly couple, so they would be paramagnetic at all but the lowest temperatures.", "The gap depends on the order: in r²SCAN+rVV10 and on the same k-points, another state, with opposed spins and no net moment, has a gap that is 0.07 eV wider."], "on_the_method": {"known_error": "We have no test on magnets or on bands as narrow as its electrons' and holes', whose masses depend strongly on the functional, and whose real carriers often hop as small polarons."}}, "run_times": {"this_property": ["r²SCAN+rVV10 single point with band energies, 5 runs (9 atoms, 128 k-points, spin-polarised): from 39 s (bands at 56 k-points) to 91 s (bands at 320 k-points) on 16 vCPUs, summing to 5.5 min.", "BoltzTraP2, band interpolation and Boltzmann transport (9 atoms, 9 bands, 580 irreducible k-points): 7 s on 4 vCPUs (Intel Xeon).", "Together these used 89 vCPU-minutes."]}}